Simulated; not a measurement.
{"formula": "Ga3O3(PO4)", "space_group": "R3m", "property": "Seebeck coefficient against doping and temperature", "of": {"carriers": "electrons"}, "method": {"name": "Boltzmann equation at a constant relaxation time, on HSE06's bands with spin–orbit coupling, as our own script fitted them to its levels and r²SCAN's", "program": "The DFT code and BoltzTraP2 26.3.1"}, "notes": ["BoltzTraP2 interpolated the bands from 146 k-points that symmetry leaves distinct, and misses further points near the edges by about 1 meV.", "Each mass is that of one parabolic band with as many electrons and the same conductivity or Seebeck coefficient.", "The values without an axis are for grains of all orientations side by side.", "While one sign of carrier conducts, the coefficient depends on how the relaxation time changes with energy, and not on its length. The second set of values has scattering in proportion to the density of states, which in doped crystals missed measurements by more, nearly always falling short, and sometimes had the wrong sign.", "The highest power factor is sought among the dopings of 10¹⁷ to 10²¹ per cm³ that give the coefficient the carriers' own sign, and leave the Fermi level within 0.5 eV of the gap.", "Doping only moves the Fermi level in the static crystal's bands, which is crude at 10²¹ per cm³. Phonon drag and polarons are left out, and whether the crystal can be so doped or so heated isn't calculated.", "The remaining notes are on the crystal's structure and ground state.", "The gap in r²SCAN is typically 20 to 30% too narrow, by our tests."], "caution": "Some of these results are doubtful; see the notes after them.", "structure": {"cell": {"a": 7.904, "c": 6.739}, "sites": [["Ga", "9b", 0.1299, 0.8701, 0], ["P", "3a", 0, 0, 0.5894], ["O", "3a", 0, 0, 0.8238], ["O", "9b", 0.207, 0.793, 0.772], ["O", "9b", 0.2265, 0.7735, 0.1965]], "relaxed_in": "r²SCAN", "starting_structure": "a measured one from the Crystallography Open Database"}, "values": {"net_doping_per_cm3": [1e+18, 1e+19, 1e+20, 1e+21], "seebeck_coefficient_microvolt_per_K": {"300 K": [-362, -176, -51, null], "600 K": [-452, -259, -96, null], "900 K": [-506, -310, -134, null]}, "seebeck_coefficient_with_scattering_by_density_of_states_microvolt_per_K": {"300 K": [-314, -136, -31, null], "600 K": [-404, -213, -63, null], "900 K": [-456, -261, -93, null]}, "seebeck_coefficient_by_axis_microvolt_per_K": {"a": {"300 K": [-362, -176, -51, null], "600 K": [-452, -258, -96, null], "900 K": [-506, -310, -134, null]}, "c": {"300 K": [-362, -176, -51, null], "600 K": [-452, -259, -97, null], "900 K": [-506, -310, -134, null]}}, "conductivity_over_relaxation_time_1e18_per_ohm_m_s": {"300 K": [0.077, 0.76, 7.2, null], "600 K": [0.075, 0.74, 7.1, null], "900 K": [0.073, 0.72, 7.0, null]}, "conductivity_over_relaxation_time_by_axis_1e18_per_ohm_m_s": {"a": {"300 K": [0.074, 0.74, 7.0, null], "600 K": [0.072, 0.72, 6.9, null], "900 K": [0.07, 0.7, 6.7, null]}, "c": {"300 K": [0.082, 0.81, 7.7, null], "600 K": [0.08, 0.79, 7.6, null], "900 K": [0.078, 0.77, 7.4, null]}}, "fermi_level_above_the_conduction_band_bottom_eV": {"300 K": [-0.04, 0.03, 0.21, null], "600 K": [-0.14, -0.01, 0.2, null], "900 K": [-0.26, -0.08, 0.18, null]}, "conductivity_mass_in_electron_masses": {"300 K": [0.37, 0.37, 0.39, null], "600 K": [0.38, 0.38, 0.4, null], "900 K": [0.39, 0.39, 0.4, null]}, "seebeck_mass_in_electron_masses": {"300 K": [0.36, 0.36, 0.37, null], "600 K": [0.36, 0.36, 0.37, null], "900 K": [0.37, 0.37, 0.37, null]}, "highest_power_factor_over_relaxation_time_1e10_W_per_m_K2_s": {"300 K": 2.5, "600 K": 6.9, "900 K": 12}, "doping_at_that_power_factor_per_cm3": {"300 K": 2e+19, "600 K": 5e+19, "900 K": 1e+20}, "seebeck_coefficient_at_that_power_factor_microvolt_per_K": {"300 K": -131, "600 K": -135, "900 K": -134}, "gap_of_these_bands_eV": 5.43}, "ground_state": {"method": "r²SCAN", "program": "dft", "energy_above_hull_meV_per_atom": 0, "magnetic_order": "none"}, "notes_on_the_results": {"notes": ["The bands are r²SCAN's, corrected by a fit to HSE06's own levels at 42 k-points. Near the edges the fit misses a point that is left out of it by about 5 meV, on average.", "The bands have a gap of 5.43 eV, against a gap of 4.21 eV in r²SCAN with spin–orbit coupling.", "Within 0.3 eV of their bottom, the conduction bands have minima at Γ (one valley).", "A null Seebeck coefficient at one doping is where the Fermi level would lie over 0.5 eV beyond the gap, which wasn't calculated."], "on_the_method": {"known_error": "In our only tests with gaps over 1 eV in r²SCAN, on three oxides and TiCoSb, whose gaps reach 2.2 eV, it fell short of all 14 measured coefficients, typically by a third."}}, "run_times": {"this_property": ["r²SCAN+SOC single point with band energies, 5 runs (11 atoms, 100 k-points): from 9 s (bands at 12 k-points) to 18 s (bands at 85 k-points) on 16 vCPUs (AMD EPYC), summing to 65 s.", "Gaussian-process model of a hybrid's correction to the bands, 3 runs: 1 to 2 s each on 4 vCPUs, summing to 4 s.", "HSE06+SOC single point with band energies, 2 runs (11 atoms, 54 k-points, light settings): 1.7 min (bands at 18 k-points) and 1.8 min (bands at 12 k-points) on 16 vCPUs (AMD EPYC).", "BoltzTraP2, band interpolation and Boltzmann transport (11 atoms, 14 bands, 146 irreducible k-points): 7 s on 4 vCPUs (Intel Xeon).", "BoltzTraP2, band interpolation and search for valleys (11 atoms, 14 bands, 146 irreducible k-points): 3 s on 4 vCPUs (Intel Xeon).", "Together these used 75 vCPU-minutes."]}}